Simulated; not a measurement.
{"formula": "RbHgAuSe2", "space_group": "P2/c", "property": "spin–orbit splittings at the band edges", "method": {"name": "r²SCAN with spin–orbit coupling", "program": "dft", "known_error": "In our tests on 11 semiconductors with no atom heavier than tellurium, r²SCAN's split-off energies were typically 5% under the measured ones (in Carrier and Wei, arXiv:cond-mat/0403409), while its gaps are usually too narrow, and its spin splittings have had only one test against measurement (Sakano et al., arXiv:1205.3005)."}, "notes": ["The bands, and so the gap, were made self-consistent with spin–orbit coupling, with no atom moved.", "The crystal has an inversion, which with time reversal keeps every level twofold, so no band's spins are split.", "Coordinates of k are in the reciprocal axes of the conventional cell.", "The remaining notes are on the crystal's structure and ground state.", "The gap in r²SCAN+rVV10 is typically 20 to 30% too narrow, by our tests."], "structure": {"cell": {"a": 7.13, "b": 6.034, "c": 7.304, "beta": 107.99}, "sites": [["Rb", "2e", 0, 0.2885, 0.25], ["Hg", "2f", 0.5, 0.0153, 0.25], ["Au", "2b", 0.5, 0.5, 0], ["Se", "4g", 0.2612, 0.2028, 0.9265]], "relaxed_in": "r²SCAN+rVV10", "starting_structure": "a calculated one from the Alexandria database"}, "values": {"r²SCAN_gap_without_the_coupling_eV": 1.46, "r²SCAN_gap_with_the_coupling_eV": 1.43, "valence_top_at": "zone-boundary point k = (0.5, 0.5, 0)", "conduction_bottom_at": "Γ", "valence_spin_splitting_meV": 0, "valence_spin_splitting_coefficient_α_eV_Å": 0, "conduction_spin_splitting_meV": 0, "conduction_spin_splitting_coefficient_α_eV_Å": 0}, "ground_state": {"method": "r²SCAN+rVV10", "program": "dft", "energy_above_hull_meV_per_atom": 25, "magnetic_order": "none"}, "notes_on_the_results": {"notes": ["Without the coupling, neither edge is a threefold level that lies clear of the other bands, so no split-off energy is given."]}, "run_times": {"this_property": ["r²SCAN single point, 2 runs (10 atoms): 15 s (36 k-points) and 32 s (120 k-points) on 4 vCPUs (Intel Xeon).", "r²SCAN single point with band energies (10 atoms, 36 k-points, bands at 100 k-points): 14 s on 16 vCPUs (Intel Xeon).", "r²SCAN single point with band energies (10 atoms, 36 k-points, bands at 30 k-points): 18 s on 4 vCPUs (Intel Xeon).", "r²SCAN+SOC single point with band energies (10 atoms, 36 k-points, with a search for the band edges over many further k-points): 19 s on 16 vCPUs (Intel Xeon).", "Together these used 13 vCPU-minutes."]}}